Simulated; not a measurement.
{"formula": "TiCr2Si6", "space_group": "C222", "property": "plasma frequency and Fermi velocity", "method": {"name": "r²SCAN", "program": "Our DFT code and BoltzTraP2 26.3.1", "known_error": "In our tests on 28 metals, its plasma frequencies missed the measured ones by 13% in the median and were mostly too high, most of all in the magnets Fe and FeSn, at 1.7 and 2.6 times the measured."}, "notes": ["BoltzTraP2 interpolated the bands from 315 irreducible k-points. The sums over the Fermi surface are at 300 K, without spin–orbit coupling. The plasma frequency is Drude's, unscreened. All electrons are taken to have one mean free path λ, which isn't calculated. Correlations that make electrons heavier are left out.", "These are the figures of the magnetic order that is given, and can change much with that order.", "The remaining notes are on the crystal's structure and ground state.", "r²SCAN puts the magnetic metals Cr, Fe and Co too low in energy beside many of their compounds, so one that has been made can seem unstable, most of all where that element is among its competing phases.", "r²SCAN can give a metal moments that are too large, or that the real one lacks, and can choose the wrong order."], "caution": "The crystal's structure or ground state is in some doubt; see the notes after the results.", "values": {"plasma_frequency_eV": 2.46, "rms_fermi_velocity_1e5_m_per_s": 3.44, "resistivity_times_mean_free_path_1e-16_ohm_m2": 34.0, "lowest_plasma_frequency_eV": 2.25, "highest_plasma_frequency_eV": 2.75, "resistivity_times_mean_free_path_along_best_axis_1e-16_ohm_m2": 30.9, "resistivity_times_mean_free_path_along_worst_axis_1e-16_ohm_m2": 36.3, "spin_polarisation_of_current_percent": -89}, "structure": {"cell": {"a": 4.531, "b": 7.785, "c": 6.354}, "sites": [["Ti", "2a", 0, 0, 0], ["Cr", "4k", 0.25, 0.25, 0.6619], ["Si", "4g", 0, 0.3368, 0], ["Si", "8l", 0.2443, 0.4165, 0.3366]], "relaxed_in": "r²SCAN", "starting_structure": "a calculated one from the Materials Project"}, "ground_state": {"method": "r²SCAN", "program": "our DFT code", "energy_above_hull_meV_per_atom": 73, "magnetic_order": "ferromagnetic", "kind_of_order_is_decided_in_this_method": false}, "repeats": [{"of": "a sum over the Fermi surface", "report": ["Fermi surface at 300 K, on the structure that our DFT code relaxed, by BoltzTraP2 on VASP's bands in r²SCAN without spin–orbit coupling.", "The plasma frequency is 2.76 eV along c, 2.34 along b and 2.25 along a, with a root mean square of 2.46. The root-mean-square velocity is 3.42 × 10⁵ m/s.", "With one mean free path for all electrons, the resistivity times that path is 30.9 × 10⁻¹⁶ Ω m² along b, 35.0 along c and 36.2 along a, with a harmonic mean of 33.9.", "The mean plasma frequency is 0.58 eV for the majority spin and 2.39 eV for the minority spin, which add in squares. In this sum the two have 0.09 and 0.16 states per eV and atom, with root-mean-square velocities of 1.36 and 4.12 × 10⁵ m/s. With one relaxation time, the current's spin polarisation is 89%, in favour of the minority spin.", "Each run chooses its own uniform k-mesh, which here has 1,920 points, so part of any difference from another run may be the mesh's."], "run_times": {"this_calculation": ["BoltzTraP2, band interpolation and Boltzmann transport, 2 runs (9 atoms, 9 bands): 9 s (117 irreducible k-points) and 11 s (315 irreducible k-points) on 4 vCPUs (Intel Xeon)."]}}], "notes_on_the_results": {"notes": ["The plasma frequency is 2.75 eV along c, 2.34 along b and 2.25 along a, with a root mean square of 2.46.", "The resistivity times λ is 30.9 × 10⁻¹⁶ Ω m² along b, 35.3 along c and 36.3 along a, with a harmonic mean of 34.0.", "The mean plasma frequency is 0.57 eV for the majority spin and 2.39 eV for the minority spin, which add in squares. In these sums the two spins have 0.08 and 0.16 states per eV and atom, with root-mean-square velocities of 1.37 and 4.11 × 10⁵ m/s. With one relaxation time, the current's spin polarisation is 89%, in favour of the minority spin.", "The remaining notes are on the crystal's structure and ground state.", "The magnetic order is undecided, since the lowest states are too close to rank with confidence."]}, "run_times": {"this_property": ["Our DFT code, r²SCAN single point with band energies, 3 runs (9 atoms, 768 k-points, spin-polarised): from 18 s (bands at 117 k-points) to 21 s (bands at 315 k-points) on 16 vCPUs (AMD EPYC), summing to 58 s.", "BoltzTraP2, band interpolation and Boltzmann transport, 2 runs (9 atoms, 9 bands): 10 s (315 irreducible k-points) and 13 s (117 irreducible k-points) on 4 vCPUs (Intel Xeon).", "Together these used 17 vCPU-minutes."]}}